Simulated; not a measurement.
{"formula": "C12H8Cl2CoN4", "space_group": "Fdd2", "property": "effective masses", "method": {"name": "r²SCAN+rVV10 without spin–orbit coupling or phonons, as the bare bands' conductivity masses, averaged over each edge's carriers at 300 K", "program": "The DFT code and BoltzTraP2 26.3.1", "known_error": "We have no test on magnets or on bands as narrow as its electrons' and holes', whose masses depend strongly on the functional, and whose real carriers often hop as small polarons."}, "notes": ["A carrier's mass is the harmonic mean over directions.", "The distance to the next band is the least at one k-point, among the states within 0.1 eV of the edge.", "A density-of-states mass is that of one band with both spins which would hold as many carriers.", "The moments are held in their order, which a real crystal may have lost at 300 K. Another order, even of nearly the same energy, can halve or double a heavy mass.", "Values are capped at 50 mₑ. A heavier mass is only rough, and the interpolation's noise can make it far too light.", "Coordinates of k are in the reciprocal axes of the conventional cell.", "The remaining notes are on the crystal's structure and ground state.", "Without a U, the gap in r²SCAN+rVV10 of a compound with moments on an open d shell can be several times too narrow.", "r²SCAN+rVV10 can choose the wrong magnetic order, or give one to a crystal that really has none."], "caution": "Some of these results are doubtful; see the notes after them.", "structure": {"cell": {"a": 25.915, "b": 26.931, "c": 3.555}, "sites": [["Co", "8a", 0, 0, 0], ["C", "16b", 0.0022, 0.1111, 0.0371], ["C", "16b", 0.0149, 0.3409, 0.6165], ["C", "16b", 0.0226, 0.1974, 0.1484], ["C", "16b", 0.0676, 0.3323, 0.6734], ["C", "16b", 0.0806, 0.4194, 0.5667], ["C", "16b", 0.1004, 0.3727, 0.6439], ["N", "16b", 0.0299, 0.4274, 0.518], ["N", "16b", 0.0545, 0.2272, 0.1787], ["H", "16b", 0.0427, 0.1031, 0.9917], ["H", "16b", 0.0818, 0.2955, 0.7385], ["H", "16b", 0.1053, 0.4517, 0.5454], ["H", "16b", 0.1085, 0.1177, 0.4353], ["Cl", "16b", 0.0599, 0.0244, 0.5095]], "relaxed_in": "r²SCAN+rVV10", "starting_structure": "a measured one from the Crystallography Open Database"}, "values": {"electron_mass_mₑ": "over 50", "electron_masses_by_direction_mₑ": {"along c": 32, "along b": "over 50", "along a": "over 50"}, "electron_density_of_states_mass_mₑ": 14, "effective_density_of_conduction_states_at_300_K_per_cm3": 1.2e+21, "conduction_bottom_at": "zone-boundary point k = (0.5, 0.5, 0.5)", "distance_to_the_next_conduction_band_of_its_spin_eV": 0.0, "distance_to_the_conduction_bottom_of_the_other_spin_eV": 0.2, "hole_mass_mₑ": 28, "hole_masses_by_direction_mₑ": {"along c": 9.3, "along b": "over 50", "along a": "over 50"}, "hole_density_of_states_mass_mₑ": 10, "effective_density_of_valence_states_at_300_K_per_cm3": 8e+20, "valence_top_at": "zone-boundary point k = (0.5, 0.5, 0.5)", "distance_to_the_next_valence_band_of_its_spin_eV": 0.0, "distance_to_the_valence_top_of_the_other_spin_eV": 0.22}, "ground_state": {"method": "r²SCAN+rVV10", "program": "dft", "energy_above_hull_meV_per_atom": 281, "magnetic_order": "ferromagnetic", "kind_of_order_is_decided_in_this_method": false}, "notes_on_the_results": {"notes": ["Electrons, whose edge lies at the zone-boundary point k = (0.5, 0.5, 0.5): 32.5 mₑ along c, 680 along b and 680 along a, with a harmonic mean of 89. Their density-of-states mass, that of one band with both spins which would hold as many carriers as all their valleys do, is 13.5 mₑ. Two bands of one spin meet at the edge, to within 5 meV. The other spin's edge lies about 0.20 eV higher.", "Holes, whose edge lies at the zone-boundary point k = (0.5, 0.5, 0.5): 9.35 mₑ along c, 6200 along b and 8200 along a, with a harmonic mean of 28.0. Their density-of-states mass, that of one band with both spins which would hold as many carriers as all their valleys do, is 10.0 mₑ. Two bands of one spin meet at the edge, to within 5 meV. The other spin's edge lies about 0.22 eV lower.", "HSE06 puts the conduction bottom near k = (0.29, 0, 0.5), so the electrons' masses may differ from these.", "HSE06 puts the valence top at Γ, so the holes' masses may differ from these.", "The gap of these bands, 1.69 eV, is well under HSE06's, 3.33, but HSE06 can overstate the gaps of such compounds, so either may be the nearer.", "The remaining notes are on the crystal's structure and ground state.", "The crystal's relaxation began in space group Cc with 54 atoms in the primitive cell, and ended within 0.03 Å of the higher symmetry of space group Fdd2.", "The magnetic order is undecided, since the lowest states are too close to rank with confidence."]}, "run_times": {"this_property": ["r²SCAN+rVV10 single point with band energies, 5 runs (54 atoms, 120 k-points, spin-polarised): from 1.9 min (bands at 2 k-points) to 7.6 min (bands at 320 k-points) on 16 vCPUs (AMD EPYC), summing to 19 min.", "BoltzTraP2, band interpolation and Boltzmann transport (54 atoms, 18 bands, 117 irreducible k-points): 4 s on 4 vCPUs (AMD EPYC).", "Together these used 5.0 vCPU-hours."]}}